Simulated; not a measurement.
{"formula": "Mn2VCl6", "space_group": "C2/m", "property": "effective masses", "method": {"name": "r²SCAN+U+rVV10 without spin–orbit coupling or phonons, as the bare bands' conductivity masses, averaged over each edge's carriers at 300 K", "program": "The DFT code and BoltzTraP2 26.3.1"}, "notes": ["A carrier's mass is the harmonic mean over directions.", "The distance to the next band is the least at one k-point, among the states within 0.1 eV of the edge.", "The moments are held in their order, which a real crystal may have lost at 300 K. Another order, even of nearly the same energy, can halve or double a heavy mass.", "Values are capped at 50 mₑ. A heavier mass is only rough, and the interpolation's noise can make it far too light.", "These masses can depend strongly on the U, and with the same U two codes differed by a quarter in one of our tests. Real carriers in such a crystal may hop as small polarons, which are left out.", "The remaining notes are on the crystal's structure and ground state.", "In our tests on five chlorides and bromides, the gap in r²SCAN with a U was up to 1.5 eV too narrow.", "r²SCAN+U+rVV10 can choose the wrong magnetic order, or give one to a crystal that really has none."], "caution": "Some of these results are doubtful; see the notes after them.", "values": {"electron_mass_mₑ": 2.3, "electron_masses_by_direction_mₑ": {"along b": 0.77, "at 26° from [101]": "over 50", "at 16° from [10−1]": "over 50"}, "electron_mass_within_layers_mₑ": 1.5, "electron_density_of_states_mass_mₑ": 4.9, "effective_density_of_conduction_states_at_300_K_per_cm3": 2.8e+20, "distance_to_the_next_conduction_band_of_its_spin_eV": 0.21, "hole_mass_mₑ": 9.1, "hole_masses_by_direction_mₑ": {"along b": 3.4, "at 21° from [101]": 29, "at 20° from [10−1]": "over 50"}, "hole_mass_within_layers_mₑ": 6.1, "hole_density_of_states_mass_mₑ": 7.3, "effective_density_of_valence_states_at_300_K_per_cm3": 4.9e+20, "distance_to_the_next_valence_band_of_its_spin_eV": 0.11}, "structure": {"cell": {"a": 15.672, "b": 3.668, "c": 7.181, "beta": 101.99}, "sites": [["Mn", "4i", 0.3345, 0, 0.67], ["V", "2a", 0, 0, 0], ["Cl", "4i", 0.1628, 0, 0.0848], ["Cl", "4i", 0.1684, 0, 0.5759], ["Cl", "4i", 0.4997, 0, 0.7624]], "relaxed_in": "r²SCAN+U+rVV10 (U = 1.7 eV on Mn and 1 eV on V)", "starting_structure": "a calculated one from the Alexandria database"}, "ground_state": {"method": "r²SCAN+U+rVV10", "program": "dft", "energy_above_hull_meV_per_atom": 0, "magnetic_order": "antiferromagnetic", "kind_of_order_is_decided_in_this_method": false}, "notes_on_the_results": {"notes": ["Electrons: 0.77 mₑ along b, 71 at 26° from [101] and 480 at 16° from [10−1], with a harmonic mean of 2.28. Within the layers the mass runs from 0.77 mₑ along b to 72 at 22° from [101], with a harmonic mean of 1.52, or 1.51 with the heavier counted as 50. Their density-of-states mass, with all bands and valleys, is 4.94 mₑ. At the edge's own wavevector, the next band of its spin lies 0.26 eV higher. Among the states within 0.1 eV of the edge, that vertical distance falls to about 0.21 eV.", "Holes: 3.39 mₑ along b, 29.1 at 21° from [101] and 1300 at 20° from [10−1], with a harmonic mean of 9.09. Within the layers the mass runs from 3.39 mₑ along b to 29.1 at 22° from [101], with a harmonic mean of 6.07. Their density-of-states mass, with all bands and valleys, is 7.28 mₑ. At the edge's own wavevector, the next band of its spin lies 0.26 eV lower. Among the states within 0.1 eV of the edge, that vertical distance falls to about 0.11 eV.", "The magnetic cell is twice as large as the crystal's primitive cell. That folds the bands, so the next band can be the same one, brought from another wavevector.", "The remaining notes are on the crystal's structure and ground state.", "The magnetic order is undecided, since the lowest states are too close to rank with confidence.", "The gap depends on the order: in r²SCAN+U+rVV10 and on the same k-points, another state, with a net moment of 7.0 μB per formula unit, has a gap that is 0.09 eV narrower."], "on_the_method": {"known_error": "We have no test on magnets or on bands as narrow as its holes', whose masses depend strongly on the functional and the U, and whose real carriers often hop as small polarons."}}, "run_times": {"this_property": ["r²SCAN+U+rVV10 single point with band energies, 6 runs (18 atoms, 96 k-points, spin-polarised): from 13 s (bands at 1 k-point) to 76 s (bands at 320 k-points) on 16 vCPUs, summing to 4.5 min.", "BoltzTraP2, band interpolation and Boltzmann transport (18 atoms, 12 bands, 490 irreducible k-points): 6 s on 4 vCPUs (Intel Xeon).", "Together these used 73 vCPU-minutes."]}}